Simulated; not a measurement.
{"formula": "SrNiF6", "space_group": "R-3m", "property": "point defect", "of": {"defect": "Ni vacancy"}, "method": {"name": "HSE06 supercell at one k-point, with the atoms held where r²SCAN left them after a search in PBEsol, and corrected for its size", "program": "VASP 6.6.1, with our DFT code for the band gap and the permittivities, and pydefect 0.10.1 for the correction"}, "notes": ["Charges from +2 to −4 were calculated, in a supercell of 72 atoms whose images lie 9.7 Å apart. There, at one mean-value k-point, away from Γ, VASP relaxed 51 defect structures with PBEsol, and then, with r²SCAN, the best at each charge that the defect held. A relaxation stops, often at its first step in the second functional, once it is predicted to gain under 4 meV more in the first or 8 meV in the second, and that gain is counted. One that runs out of steps may have up to 50 meV left. The size correction (after Kumagai and Oba) uses a static permittivity of 7.5 to 10.2 by axis.", "The host's Ni may turn high-spin beside a defect, which wasn't sought, so lower states may have been missed.", "The remaining notes are on the crystal's structure and ground state.", "The gap of a halide in r²SCAN is typically 25 to 35% too narrow, by our tests."], "caution": "Some of these results are doubtful; see the notes after them.", "values": {"stable_charges": null, "transition_levels": null}, "structure": {"cell": {"a": 7.106, "c": 6.625}, "sites": [["Sr", "3a", 0, 0, 0], ["Ni", "3b", 0, 0, 0.5], ["F", "18h", 0.115, 0.885, 0.6614]], "relaxed_in": "r²SCAN", "starting_structure": "a measured one from the Crystallography Open Database"}, "ground_state": {"method": "r²SCAN", "program": "our DFT code", "energy_above_hull_meV_per_atom": 0, "magnetic_order": "none"}, "notes_on_the_results": {"notes": ["VASP then ran HSE06 on seven of the defect's structures and on the perfect cell, with the atoms held. Those are the states that were stable in r²SCAN or might become so, and the hybrid hasn't tested any other charge. The valence-band top is the perfect cell's highest level, moved by r²SCAN's step from its k-point to the true top, and the gap of 3.9 eV is HSE06's by our DFT code.", "Its levels in HSE06 aren't settled, since not every run finished soundly.", "Counting from the valence-band top, the study from r²SCAN's energies, in the same gap, has (+1/0) at 1.83 eV; (0/−1) at 2.56 eV; (−1/−2) at 2.90 eV; (−2/−4) at 3.87 eV.", "These further numbers aren't settled. By HSE06's own states, at +1, 0, −2, −3 and −4, (+1/0) lies 1.82 eV below the conduction-band bottom, (0/−2) lies 0.94 eV below the conduction-band bottom and (−3/−4) lies 0.14 eV inside the conduction band.", "The remaining notes are on the crystal's structure and ground state.", "An estimate puts this formula's other structure higher. It rests on a stored DFT result in our DFT code's r²SCAN."], "on_the_method": {"known_error": "This sort of defect wasn't checked systematically, but donors' levels deeper than 0.1 eV were 0.3 eV from measured ones on average, and anion vacancies' 0.5 eV."}}, "run_times": {"this_property": ["Our DFT code, r²SCAN single point (8 atoms, 100 k-points): 7 s on 4 vCPUs (AMD EPYC).", "Our DFT code, HSE06 single point with band energies (8 atoms, 5×5×5 k-mesh, bands at 3 k-points): 30 s on 16 vCPUs (AMD EPYC).", "Our DFT code, r²SCAN single point with band energies (8 atoms, 176 k-points, bands at 4 k-points): 6 s on 4 vCPUs (AMD EPYC).", "Our DFT code, r²SCAN DFPT Γ-point phonons, permittivity and Born charges with their ground state (8 atoms, 160 k-points, further k-points of its own for the field's response): 22 s on 16 vCPUs (AMD EPYC).", "pydefect, finite-size charge corrections, 59 runs: 2 to 4 s each on 4 vCPUs (AMD EPYC), summing to 2.5 min.", "Its runs, timed or not, include those on the perfect crystal, and the semilocal search for the defect's structures."]}}